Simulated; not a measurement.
{"formula": "CaIrIn2Ga2", "space_group": "Pmma", "property": "surface energy and work function", "of": {"face": "(1 0 1)", "termination": "half a plane of Ga, with Ca at 0.75 Å beneath it as cut"}, "method": {"name": "r²SCAN on a slab", "program": "dft", "known_error": "In our r²SCAN tests, work functions were 0.2 eV too low on average and up to 0.7 (37 faces of 16 crystals), and five elements' mean surface energies within 21% of measurement; compounds' are untested."}, "notes": ["The surface stress is rough: in our test on one face of a metal, it went from 0.8 to 1.9 N/m with the mesh and the thickness.", "The cut leaves half of one plane on each side, and a face that ends in a whole plane can have very different values.", "The cut breaks 15.4 Ca–Ga (3.10 to 3.47 Å), 8.8 Ca–In (3.34 Å), 8.8 In–Ga (3.04 to 3.07 Å), 4.4 Ga–Ga (2.97 Å), 2.2 In–In (2.97 Å) and 2.2 Ir–Ga (2.39 Å) bonds per nm², for the two new faces together.", "The slab is bare and stoichiometric. A learned potential (PET-OMat) chose its cut and starting positions, from which r²SCAN relaxed it. A reconstruction may have been missed, and no other thickness was tried.", "The values leave out spin–orbit coupling."], "structure": {"cell": {"a": 8.328, "b": 4.146, "c": 7.167}, "sites": [["Ca", "2e", 0.25, 0, 0.3876], ["Ir", "2e", 0.25, 0, 0.8351], ["In", "4j", 0.0568, 0.5, 0.6963], ["Ga", "2a", 0, 0, 0], ["Ga", "2f", 0.25, 0.5, 0.0653]], "relaxed_in": "r²SCAN", "starting_structure": "a calculated one from the Open Quantum Materials Database", "slab": {"atoms": 48, "thickness_A": 10.9, "surface_cell": {"a": 8.29, "b": 10.99, "gamma": 90.0}}}, "values": {"surface_energy_J_per_m2": 1.04, "work_function_eV": 3.82, "tensile_surface_stress_averaged_over_directions_N_per_m": 0.6, "outer_atoms_move_out_from_slab_middle_A": {"Ga": -0.17}}, "ground_state": {"method": "r²SCAN", "program": "dft", "energy_above_hull_meV_per_atom": 3, "magnetic_order": "none"}, "notes_on_the_results": {"notes": ["Another cut of this face gives 1.08 J/m², as the mean of its two sides."]}, "run_times": {"this_property": ["The learned potential PET-OMat, first guess at the structure, which DFT may not use (12 atoms): 8 s on 4 vCPUs (Intel Xeon).", "The learned potential PET-OMat, screening and relaxations of candidate slabs, 3 runs (at most 112 atoms): from 71 s (1 face) to 5.6 min (13 faces) on 16 vCPUs (AMD EPYC), summing to 8.4 min.", "r²SCAN relaxation in a fixed cell, 6 runs (cell with vacuum): from 36 s (24 atoms, 45 k-points, 5 steps) to 4.5 min (48 atoms, 30 k-points, 10 steps) on 16 vCPUs, summing to 12 min.", "r²SCAN single point, 12 runs: from 20 s (12 atoms, 840 k-points) to 1.9 min (48 atoms, 56 k-points, cell with vacuum) on 16 vCPUs, summing to 13 min.", "Together these used 8.8 vCPU-hours.", "These runs were for 6 cuts of its faces together."]}}